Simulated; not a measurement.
{"formula": "V2WSe4S2", "space_group": "P3m1", "property": "lattice thermal conductivity", "of": {"temperature_K": 300}, "method": {"name": "the phonons' Boltzmann equation by relaxation times, with three-phonon and isotope scattering but none by spins, and wave-like tunnelling between branches, on forces from r²SCAN+rVV10", "program": "The DFT code and phono3py 4.13, with our own scripts for the force constants", "known_error": "In our tests near 300 K, some in PBEsol, crystals that were too anharmonic for this method or had imaginary modes came out at 0.3 to 4 times the measured value."}, "notes": ["The crystal is taken as perfectly ordered, and any mixing of its elements on one kind of site, as in a solid solution, would usually lower the conductivity, and greatly if their masses differ widely.", "The forces are those of the ferrimagnetic state that was calculated, at 0 K. Heat that the spins carry is left out, and so is their scattering of phonons. That scattering would lower the lattice's part, above all where the spins are disordered. In our test at 300 K, MnF₂, MnO and MnTe, and NiO and Fe₂O₃ with a U, came out at 0.7 to 1.4 times their measured conductivities, but Cr₂O₃ at 3.4 times.", "An element's sites are numbered in the order in which the structure lists them.", "The values leave out spin–orbit coupling.", "The remaining notes are on the crystal's structure and ground state.", "r²SCAN+rVV10 can choose the wrong magnetic order, or give one to a crystal that really has none."], "caution": "Some of these results are doubtful; see the notes after them.", "structure": {"cell": {"a": 3.265, "c": 19.705}, "sites": [["V", "1a", 0, 0, 0], ["V", "1b", "1/3", "2/3", 0.3293], ["W", "1a", 0, 0, 0.6506], ["Se", "1a", 0, 0, 0.2481], ["Se", "1a", 0, 0, 0.4105], ["Se", "1b", "1/3", "2/3", 0.0812], ["Se", "1b", "1/3", "2/3", 0.9188], ["S", "1b", "1/3", "2/3", 0.5729], ["S", "1b", "1/3", "2/3", 0.7283]], "relaxed_in": "r²SCAN+rVV10", "starting_structure": "a calculated one from the Alexandria database"}, "values": {"conductivity_W_per_m_K": null}, "ground_state": {"method": "r²SCAN+rVV10", "program": "dft", "energy_above_hull_meV_per_atom": 29, "magnetic_order": "ferrimagnetic", "kind_of_order_is_decided_in_this_method": false}, "notes_on_the_results": {"notes": ["The conductivity isn't settled, since the fitted force constants give imaginary phonons, among them one of 10i cm⁻¹ at A (in the Brillouin zone of P3m1), moving the atoms mostly perpendicular to c, with 46% of its kinetic energy on Se (16% on Se4 and 15% on Se3), 29% on W, 15% on V (10% on V1) and 10% on S, so the crystal may be unstable at 0 K in this method, though the error from the fit or the k-points can be as large in a soft mode.", "With the imaginary modes simply left out, phono3py gives 29 W/(m K) at 300 K, as a mean over directions, with principal values from 0.87 to 42. That is by relaxation times and tunnelling, and without four-phonon scattering. It may be far off, and counts as no value. In our test in DFT, five real crystals with modes of up to 110i cm⁻¹ came out at 0.3 to 1.9 times their measured conductivities.", "Its harmonic spectrum, by frozen waves, leaves it unsettled whether any mode is imaginary. The lowest came out at 10i cm⁻¹ at A.", "The remaining notes are on the crystal's structure and ground state.", "The magnetic order is undecided, since the lowest states are too close to rank with confidence. Its opposed V moments are equal, as in an antiferromagnet, and it counts as ferrimagnetic only because no symmetry relates their sites.", "Calculated moments can open a gap as narrow as this crystal's in one that is really a metal, as r²SCAN's do in TaSe₂, though a real gap may also be wider."]}, "run_times": {"this_property": ["Drawing of randomly displaced supercells: 2 s on 4 vCPUs (AMD EPYC).", "r²SCAN+rVV10 single point, 162 runs (spin-polarised): from 35 s (27 atoms, 48 k-points) to 2.2 min (45 atoms, 48 k-points) on 16 vCPUs (AMD EPYC), summing to 2.9 h.", "phono3py, harmonic phonons, after a fit of force constants to given forces (9 atoms, 1,083 q-points): 41 s on 16 vCPUs (AMD EPYC).", "phono3py, phonon Boltzmann transport by relaxation times with three-phonon scattering, after a fit of force constants to given forces (9 atoms, 1,083 q-points): 2.9 min on 16 vCPUs (AMD EPYC).", "Together these used 47 vCPU-hours."]}}